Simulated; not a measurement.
{"formula": "NiPtCu", "space_group": "P4/nmm", "property": "magnetic ground state among collinear orders", "method": {"name": "r²SCAN", "program": "dft", "known_error": "On metals of V to Ni other than oxides and halides in our tests, it told rightly whether a magnet has a net moment or is an antiferromagnet in 82 of 96, made strong magnets' net moments 14% too large on average, and gave moments to 13 of 22 that have no magnetic order. Its competing phases and elements may have used any of our builds. Put on one zero, their energies agreed within 0.13 meV per atom in nine of ten, but about one magnetic run in fifty ended in another state."}, "notes": ["The moments are spins alone, and a site's is that within a sphere whose radius is about 0.4 of its atom's shortest bond.", "The values with spin–orbit coupling rest on a further run, with no atom moved and the spins started along c. All the others leave it out.", "Moments that are too large can reverse the polarisation's sign, as they do in iron.", "In our tests r²SCAN made most magnetic metals' net moments too large, a few by over half. A weak moment can be several times too large, and even a large one may not be real."], "caution": "Some of these results are doubtful; see the notes after them.", "structure": {"origin_choice": 2, "cell": {"a": 2.712, "c": 10.23}, "sites": [["Ni", "2c", 0.25, 0.25, 0.0725], ["Pt", "2c", 0.25, 0.25, 0.7548], ["Cu", "2c", 0.25, 0.25, 0.4223]], "relaxed_in": "r²SCAN", "starting_structure": "a calculated one from the Alexandria database"}, "values": {"magnetic_order": "ferromagnetic", "kind_of_order_is_decided_in_this_method": false, "net_moment_μB_per_formula_unit": 0.96, "magnetisation_T": 0.3, "site_moments_μB": {"Ni": 0.88, "Pt": 0.15}, "spin_polarisation_at_fermi_level_percent": -35, "with_spin_orbit": {"sizes_of_spin_moments_μB": {"Ni": 0.86}, "net_spin_moment_μB_per_formula_unit": 0.93}, "without_it_on_the_same_k_points": {"sizes_of_spin_moments_μB": {"Ni": 0.88}, "net_spin_moment_μB_per_formula_unit": 0.95}, "list_of_orders": [{"order": "parallel spins", "energy_meV_per_magnetic_atom": 0}, {"order": "spins opposed in none of the Ni–Ni pairs at 2.42 Å, none at 2.71 Å and all at 8.95 Å", "energy_meV_per_magnetic_atom": 3.4}, {"order": "spins opposed in 1/4 of the Ni–Ni pairs at 2.42 Å, half at 2.71 Å and 1/4 at 8.95 Å", "energy_meV_per_magnetic_atom": 80}, {"order": "spins opposed in half of the Ni–Ni pairs at 2.42 Å, half at 2.71 Å and half at 8.95 Å (0.6 μB on Ni)", "energy_meV_per_magnetic_atom": 97}, {"order": "spins opposed in all of the Ni–Ni pairs at 2.42 Å, none at 2.71 Å and all at 8.95 Å (0.5 μB on Ni)", "energy_meV_per_magnetic_atom": 131}]}, "ground_state": {"method": "r²SCAN", "program": "dft", "energy_above_hull_meV_per_atom": 44}, "notes_on_the_results": {"notes": ["By their coarse meshes of k-points, the list's energies can be several meV off.", "The polarisation is averaged over about 0.1 eV, and is negative since it favours the minority spin.", "The magnetic order is undecided, since the lowest states are too close to rank with confidence. One of them has opposed spins and no net moment, and the values are for another.", "This is the lowest state found from nine collinear starts. The list's distances and energies, per Ni, are from rougher runs with fewer k-points, on the structure relaxed from parallel spins. With the full k-points, and relaxed only where that promised a gain, the best other state lies 1.4 meV per Ni higher. The list leaves out further states, from +104 up."]}}